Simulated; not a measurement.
{"formula": "Zr6ON", "space_group": "R-3", "property": "surface energy and work function", "of": {"face": "(1 0 -1 1)", "terminations": ["Zr, with Zr at 0.72 Å, Zr at 1.44 Å and N at 1.88 Å beneath it as cut", "O, with Zr at 0.46 Å beneath it as cut"]}, "method": {"name": "r²SCAN on a slab", "program": "dft", "known_error": "In our r²SCAN tests, work functions were 0.2 eV too low on average and up to 0.7 (37 faces of 16 crystals), and five elements' mean surface energies within 21% of measurement; compounds' are untested."}, "notes": ["The surface stress is rough: in our test on one face of a metal, it went from 0.8 to 1.9 N/m with the mesh and the thickness.", "The cut breaks 41.9 Zr–Zr (3.23 to 3.39 Å) and 9.7 Zr–O (2.28 Å) bonds per nm², for the two new faces together.", "The slab's two sides differ, so its energy and stress are their means, and any pair of numbers is in the order of the terminations.", "The slab is bare and stoichiometric. A learned potential (PET-OMat) chose its cut and starting positions, from which r²SCAN relaxed it, with its middle held. A reconstruction may have been missed, and no other thickness was tried."], "structure": {"cell": {"a": 5.658, "c": 15.695}, "sites": [["Zr", "18f", 0.0033, 0.3473, 0.2495], ["O", "3a", 0, 0, 0], ["N", "3b", 0, 0, 0.5]], "relaxed_in": "r²SCAN", "starting_structure": "a calculated one from the Alexandria database", "slab": {"atoms": 24, "thickness_A": 14.0, "surface_cell": {"a": 5.66, "b": 6.17, "gamma": 117.3}}}, "values": {"mean_surface_energy_J_per_m2": 1.95, "work_function_eV": [3.17, 3.39], "mean_tensile_surface_stress_averaged_over_directions_N_per_m": 1.9, "outer_atoms_move_out_from_slab_middle_A": [{"Zr": -0.09}, {"O": -0.29}]}, "ground_state": {"method": "r²SCAN", "program": "dft", "energy_above_hull_meV_per_atom": 0, "magnetic_order": "none"}, "notes_on_the_results": {"notes": ["Another cut of this face gives 1.91 J/m²."]}, "run_times": {"this_property": ["The learned potential PET-OMat, first guess at the structure, which DFT may not use (8 atoms): 10 s on 4 vCPUs (AMD EPYC).", "The learned potential PET-OMat, screening and relaxations of candidate slabs, 4 runs (at most 112 atoms): from 50 s (1 face) to 4.5 min (14 faces) on 16 vCPUs (AMD EPYC), summing to 7.2 min.", "r²SCAN relaxation in a fixed cell, 5 runs (cell with vacuum): from 26 s (24 atoms, 49 k-points, 4 steps) to 2.2 min (56 atoms, 21 k-points, 9 steps) on 16 vCPUs (AMD EPYC), summing to 6.8 min.", "r²SCAN single point, 10 runs: from 24 s (8 atoms, 1,260 k-points) to 1.7 min (48 atoms, 54 k-points, cell with vacuum) on 16 vCPUs (AMD EPYC), summing to 9.1 min.", "Together these used 6.2 vCPU-hours.", "These runs were for 5 cuts of its faces together."]}}